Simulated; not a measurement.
{"formula": "Ba2NiSn3", "space_group": "Fmmm", "property": "Mössbauer parameters", "of": {"nucleus": "119Sn"}, "method": {"name": "r²SCAN", "program": "dft", "known_error": "In our tests its isomer shifts missed 27 measured ones by 0.12 mm/s on average, and its splittings were typically a quarter off, and too large for tin(II)."}, "notes": ["The parameters are for atoms at rest. Velocities are for the γ ray of 23.87 keV. The splitting has the sign of eQVzz, for the excited level's tabulated quadrupole moment Q of −132 mb (Stone, IAEA, INDC(NDS)-0833, 2021). A site's number counts its element's sites in the structure's order.", "The isomer shift is against CaSnO₃ or SnO₂, from the density at the nucleus by a straight line that is fitted to the measured shifts of 27 sites. How well it ranks similar crystals hasn't been tested.", "Spin–orbit coupling is left out, which can move the gradients at and beside Sn. In our tests it moved some heavy elements' by next to nothing, and Bi's in Bi₂Se₃ by over half."], "values": {"sites": {"Sn1": {"isomer_shift_mm_per_s": 2.02, "quadrupole_splitting_mm_per_s": -1.06, "Vzz_1e21_V_per_m2": 12.8, "asymmetry": 0.0, "Vzz_axis": "along a"}, "Sn2": {"isomer_shift_mm_per_s": 2.02, "quadrupole_splitting_mm_per_s": -1.03, "Vzz_1e21_V_per_m2": 12.4, "asymmetry": 0.04, "Vzz_axis": "at 88° to its shortest bond (to Ni)"}}, "mean_isomer_shift_mm_per_s": 2.02}, "structure": {"cell": {"a": 9.296, "b": 10.347, "c": 16.181}, "sites": [["Ba", "8f", 0.25, 0.25, 0.25], ["Ba", "8h", 0, 0.258, 0], ["Ni", "8i", 0, 0, 0.1684], ["Sn", "8i", 0, 0, 0.322], ["Sn", "16n", 0.2289, 0, 0.0892]], "relaxed_in": "r²SCAN", "starting_structure": "a guess, made by putting other elements into a known structure and scaling its cell"}, "ground_state": {"method": "r²SCAN", "program": "dft", "energy_above_hull_meV_per_atom": 65, "magnetic_order": "none"}, "notes_on_the_results": {"notes": ["By Löwdin's projections, Sn1's valence shell holds 1.41 s and 2.92 p electrons, of which the p orbital along the axis of Vzz holds 0.83 electrons, and the two across it 1.05 each on average; Sn2's valence shell holds 1.41 s and 2.91 p electrons, of which the p orbital along the axis of Vzz holds 0.83 electrons, and the two across it 1.04 each on average. These counts move charge from anions to cations, so they compare only between sites with like neighbours, and to about 0.03 electron. In our tests such counts followed large changes of a gradient, but not always those of about 10%. In a few test crystals an s electron was worth about +3.6 mm/s of shift, and a p electron −0.4."]}, "run_times": {"this_property": ["r²SCAN single point with electric field gradients, 2 runs (12 atoms): 15 s (480 k-points) and 16 s (243 k-points) on 16 vCPUs.", "r²SCAN single point (12 atoms, 243 k-points): 12 s on 16 vCPUs (AMD EPYC).", "Together these used 11 vCPU-minutes."]}}